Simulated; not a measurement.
{"formula": "KBrF6", "space_group": "R-3m", "property": "orbital make-up of the electronic states", "method": {"name": "r²SCAN, with Löwdin's projections of the states", "program": "our DFT code", "known_error": "In our tests on 61 crystals, our DFT code and VASP agreed within 0.05 eV on a centre and 1 point on a share nine times in ten, but another choice of orbitals often changes a share by 10 to 60% of itself, and typically moves a centre by 0.1 eV, or by 0.3 for an early metal's d and 0.7 for a metal's p."}, "notes": ["Our DFT code projects the states on free atoms' orbitals, made orthogonal by Löwdin's method, and our own script averages over energy, so counts and shares are approximate.", "A shell's centre is the mean energy of the middle 80% of its filled states, over all its element's atoms, and its marks are the means around their 10% and 90% points. Its count includes its share of the bonds, so a formally empty shell has one too.", "What a shell has below the lowest energy that is counted, as in the 2s bands of N, O and F, is left out, so its count can be short.", "Energies are from the valence-band top, and states are counted down to −12 eV, or −17 for K 3p. A shell may have gaps between its marks, so its centre is a mean and needn't be a level. Weight in a distant band can pull a mark far out, and the centre too.", "The shares of the highest filled and the lowest empty state are means over any states that are degenerate with them. Those within 0.3 eV can differ, since a flatter band nearby can outweigh that state.", "The rest of the states lies in shells that aren't named, such as most elements' outer s, or in no orbital, as between the atoms. Most metals' empty p shells aren't projected on, so their neighbours' counts and shares take in part of that weight.", "These states are calculated without spin–orbit coupling, which would split Br 4p.", "The remaining notes are on the crystal's structure and ground state.", "The gap of a halide in r²SCAN is typically 25 to 35% too narrow, by our tests."], "structure": {"cell": {"a": 7.581, "c": 7.284}, "sites": [["K", "3a", 0, 0, 0], ["Br", "3b", 0, 0, 0.5], ["F", "18h", 0.1149, 0.8851, 0.6538]], "relaxed_in": "r²SCAN", "starting_structure": "a calculated one from the Materials Cloud three-dimensional crystals database, as copied in the data set Massive Atomic Diversity"}, "values": {"filled_shells": {"K 3p": {"electrons_per_atom": 6.0, "centre_eV": -10.22, "lower_mark_eV": -10.3, "upper_mark_eV": -10.2}, "Br 4p": {"electrons_per_atom": 2.2, "centre_eV": -7.18, "lower_mark_eV": -7.3, "upper_mark_eV": -7.0}, "F 2p": {"electrons_per_atom": 5.4, "centre_eV": -2.76, "lower_mark_eV": -5.6, "upper_mark_eV": -1.5}}, "shares_within_0.3_eV_of_the_valence_band_top_percent": {"F 2p": 82, "the rest": 18}, "shares_within_0.3_eV_of_the_conduction_band_bottom_percent": {"Br 4p": 52, "F 2p": 42, "the rest": 6}, "shares_of_the_highest_filled_state_percent": {"F 2p": 82, "the rest": 18}, "shares_of_the_lowest_empty_state_percent": {"Br 4p": 53, "F 2p": 42, "the rest": 6}}, "ground_state": {"method": "r²SCAN", "program": "our DFT code", "energy_above_hull_meV_per_atom": 0, "magnetic_order": "none"}, "notes_on_the_results": {"notes": ["The highest energy at which K 3p holds most of the states is −10.13 eV, and the next band begins 2.75 eV above that."]}, "run_times": {"this_property": ["Our DFT code, r²SCAN single point with density of states (8 atoms, 5×5×5 k-mesh, 12×12×12 k-mesh for the density of states): 5 s on 16 vCPUs (AMD EPYC)."]}}